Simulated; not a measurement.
{"formula": "C4HClN2S2", "space_group": "P2_1/c", "property": "orbital make-up of the electronic states", "method": {"name": "r²SCAN+rVV10, with Löwdin's projections of the states", "program": "our DFT code", "known_error": "In our tests on 61 crystals, our DFT code and VASP agreed within 0.05 eV on a centre and 1 point on a share nine times in ten, but another choice of orbitals often changes a share by 10 to 60% of itself, and typically moves a centre by 0.1 eV, or by 0.3 for an early metal's d and 0.7 for a metal's p."}, "notes": ["Our DFT code projects the states on free atoms' orbitals, made orthogonal by Löwdin's method, and our own script averages over energy, so counts and shares are approximate.", "A shell's centre is the mean energy of the middle 80% of its filled states, over all its element's atoms, and its marks are the means around their 10% and 90% points. Its count includes its share of the bonds, so a formally empty shell has one too.", "Energies are from the valence-band top, and states are counted down to −12 eV. A shell may have gaps between its marks, so its centre is a mean and needn't be a level. Weight in a distant band can pull a mark far out, and the centre too.", "The shares of the highest filled and the lowest empty state are means over any states that are degenerate with them. Those within 0.3 eV can differ, since a flatter band nearby can outweigh that state.", "The rest of the states lies in shells that aren't named, such as most elements' outer s, or in no orbital, as between the atoms."], "caution": "Some of these results are doubtful; see the notes after them.", "values": {"filled_shells": {"C 2p": {"electrons_per_atom": 2.5, "centre_eV": -5.86, "lower_mark_eV": -10.4, "upper_mark_eV": -1.8}, "H 1s": {"electrons_per_atom": 0.6, "centre_eV": -6.81, "lower_mark_eV": -8.3, "upper_mark_eV": -3.7}, "N 2p": {"electrons_per_atom": 3.5, "centre_eV": -4.19, "lower_mark_eV": -7.7, "upper_mark_eV": -2.4}, "S 3p": {"electrons_per_atom": 3.6, "centre_eV": -4.16, "lower_mark_eV": -8.4, "upper_mark_eV": -0.8}, "Cl 3p": {"electrons_per_atom": 5.0, "centre_eV": -4.18, "lower_mark_eV": -7.8, "upper_mark_eV": -2.5}}, "shares_within_0.3_eV_of_the_valence_band_top_percent": {"S 3p": 48, "C 2p": 36, "N 2p": 12, "Cl 3p": 2, "the rest": 1}, "shares_within_0.3_eV_of_the_conduction_band_bottom_percent": {"C 2p": 39, "N 2p": 32, "S 3p": 23, "Cl 3p": 1, "the rest": 4}, "shares_of_the_highest_filled_state_percent": {"S 3p": 49, "C 2p": 36, "N 2p": 10, "Cl 3p": 3, "the rest": 1}, "shares_of_the_lowest_empty_state_percent": {"C 2p": 41, "N 2p": 33, "S 3p": 20, "Cl 3p": 1, "the rest": 5}}, "structure": {"cell": {"a": 7.537, "b": 11.092, "c": 7.941, "beta": 106.38}, "sites": [["C", "4e", 0.0788, 0.2111, 0.3482], ["C", "4e", 0.1747, 0.0776, 0.9428], ["C", "4e", 0.1992, 0.1999, 0.9561], ["C", "4e", 0.2982, 0.0023, 0.0605], ["H", "4e", 0.062, 0.0382, 0.8414], ["N", "4e", 0.1089, 0.0974, 0.375], ["N", "4e", 0.4041, 0.5552, 0.664], ["S", "4e", 0.2869, 0.0592, 0.5357], ["S", "4e", 0.3816, 0.2333, 0.6121], ["Cl", "4e", 0.1121, 0.7429, 0.8149]], "relaxed_in": "r²SCAN+rVV10", "starting_structure": "a measured one from the Crystallography Open Database"}, "ground_state": {"method": "r²SCAN+rVV10", "program": "our DFT code", "energy_above_hull_meV_per_atom": 377, "magnetic_order": "none"}, "notes_on_the_results": {"notes": ["What a shell has below the lowest energy that is counted, as in the 2s bands of N, O and F, is left out, so its count can be short. That limit may run through a band here, so the marks and centres of C 2p may depend on it.", "The remaining notes are on the crystal's structure and ground state.", "In our tests on crystals of molecules, so narrow a gap in r²SCAN+rVV10 was typically 25 to 40% narrower than HSE06's, which may itself be too narrow."]}, "run_times": {"this_property": ["Our DFT code, r²SCAN+rVV10 single point with density of states (40 atoms, 48 k-points, 320-point k-mesh for the density of states): 77 s on 16 vCPUs (AMD EPYC)."]}}